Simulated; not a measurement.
{"formula": "Bi3In5S12", "space_group": "C2/m", "property": "point defect", "of": {"defect": "Bi on In's site", "site": ["In", "2a", 0, 0, 0]}, "method": {"name": "HSE06 supercell at one k-point, with the atoms held where r²SCAN left them after a search in PBEsol, and corrected for its size", "program": "VASP 6.6.1, with our DFT code for the band gap and the permittivities, and pydefect 0.10.1 for the correction"}, "notes": ["Only the nearest neighbours are listed, so longer bonds may be left out.", "The remaining notes are on the crystal's structure and ground state.", "With spin–orbit coupling a gap in r²SCAN is usually too narrow, so it needn't be nearer the real one than the gap without."], "caution": "The crystal's structure or ground state is in some doubt; see the notes after the results.", "structure": {"cell": {"a": 33.423, "b": 3.892, "c": 14.464, "beta": 90.36}, "sites": [["Bi", "4i", 0.1344, 0, 0.4855], ["Bi", "4i", 0.3228, 0, 0.7699], ["Bi", "4i", 0.447, 0, 0.2902], ["In", "2a", 0, 0, 0], ["In", "2c", 0, 0, 0.5], ["In", "4i", 0.0698, 0, 0.22], ["In", "4i", 0.2179, 0, 0.9161], ["In", "4i", 0.3264, 0, 0.2799], ["In", "4i", 0.4022, 0, 0.0059], ["S", "4i", 0.0057, 0, 0.3187], ["S", "4i", 0.0621, 0, 0.9013], ["S", "4i", 0.1144, 0, 0.6816], ["S", "4i", 0.1251, 0, 0.1028], ["S", "4i", 0.193, 0, 0.3482], ["S", "4i", 0.2217, 0, 0.7372], ["S", "4i", 0.2277, 0, 0.0902], ["S", "4i", 0.3185, 0, 0.4591], ["S", "4i", 0.3376, 0, 0.1016], ["S", "4i", 0.397, 0, 0.6897], ["S", "4i", 0.4472, 0, 0.4729], ["S", "4i", 0.4661, 0, 0.8947]], "relaxed_in": "r²SCAN", "starting_structure": "a calculated one from the Materials Project"}, "values": {"host_band_gap_eV": 2.09, "stable_charges": [0], "transition_levels": []}, "ground_state": {"method": "r²SCAN", "program": "our DFT code", "energy_above_hull_meV_per_atom": 10, "magnetic_order": "none"}, "notes_on_the_results": {"notes": ["Charges from +2 to −2 were calculated, in a supercell of 120 atoms whose images lie 11.7 Å apart. There, at one mean-value k-point, away from Γ, VASP relaxed 20 defect structures with PBEsol, and then, with r²SCAN, the best at each charge that the defect held. A relaxation stops, often at its first step in the second functional, once it is predicted to gain under 4 meV more in the first or 8 meV in the second, and that gain is counted. One that runs out of steps may have up to 50 meV left. The size correction (after Kumagai and Oba) uses a static permittivity of 28 to 62 by axis. Of three sites it is on the one that is lowest at a charge of +2, by 0.00 and 0.01 eV in PBEsol. Its other charges were started only there, and on another site its levels may differ. Of the six sites that In has, only three were calculated.", "VASP then ran HSE06 on three of the defect's structures and on the perfect cell, with the atoms held. Those are the states that were stable in r²SCAN or might become so, and the hybrid hasn't tested any other charge. The valence-band top is the perfect cell's highest level, moved by r²SCAN's step from its k-point to the true top, and the gap of 2.1 eV is HSE06's by our DFT code. These values leave out spin–orbit coupling, which narrows the ground state's gap by 0.12 eV.", "The defect is neutral at every Fermi level, with no level found in the gap. No positive state was found to be stable in the gap. No negative state was found to be stable in the gap (though the crossing (0/−1) lies only 0.02 eV inside the conduction band).", "Counting from the valence-band top, the study from r²SCAN's energies, in the same gap, has no level in the gap.", "At a charge of 0, it has 6 S at 2.78 Å, where In had 6 S at 2.53 to 2.71 Å.", "The remaining notes are on the crystal's structure and ground state.", "The ground state's band edges weren't searched for again with spin–orbit coupling, so its gap with that may be too wide.", "Spin–orbit coupling narrows the gap in r²SCAN little, if at all. In our tests on such compounds of Pb, Bi or Po, that gap was typically 20 to 30% narrower than HSE06's, which may itself be too wide."], "on_the_method": {"known_error": "This sort of defect wasn't checked systematically, but donors' levels deeper than 0.1 eV were 0.3 eV from measured ones on average, and anion vacancies' 0.5 eV."}}, "run_times": {"this_property": ["Our DFT code, r²SCAN single point (40 atoms, 20 k-points): 7 s on 16 vCPUs (AMD EPYC).", "Our DFT code, HSE06 single point with band energies (40 atoms, 10 k-points, bands at 4 k-points): 4.7 min on 32 vCPUs (AMD EPYC).", "Our DFT code, r²SCAN single point with band energies (40 atoms, 40 k-points, bands at 4 k-points): 12 s on 16 vCPUs (AMD EPYC).", "Our DFT code, r²SCAN DFPT Γ-point phonons, permittivity and Born charges with their ground state (40 atoms, 40 k-points, further k-points of its own for the field's response): 10 min on 16 vCPUs (AMD EPYC).", "Our DFT code, r²SCAN DFPT Γ-point phonons with their ground state (40 atoms, 96 k-points): 39 min on 16 vCPUs (AMD EPYC).", "pydefect, finite-size charge corrections, 20 runs: 2 to 4 s each on 4 vCPUs, summing to 48 s.", "Its runs, timed or not, include those on the perfect crystal, and the semilocal search for the defect's structures."]}}